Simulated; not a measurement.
{"formula": "ZnMnIrO6", "space_group": "P-31c", "property": "dielectric response", "method": {"name": "r²SCAN+U (U = 1.7 eV on Mn) finite displacements for the vibrations and the Born charges, by forces and Berry phases, and HSE06 perturbation theory for the electronic permittivity, at 0 K, in its magnetic order and averaged over that order's domains", "program": "dft", "known_error": "In our tests of this method on magnetic insulators in which HSE06 gave a value, most of them with a U, the electronic permittivity was typically 5% from the measured one (12 crystals, whose mean errors reached 10%), and the static one typically 7% (15, many measured at room temperature, whose mean errors reached 21%), but no tested crystal had a moment on a 4d or 5d metal."}, "notes": ["Perturbation theory here doesn't take r²SCAN with spin, so the electronic permittivity is HSE06's, on the same structure.", "The indices and the reflectance, at normal incidence, hold well below the gap and above the vibrations, and the polarisability is by Clausius and Mossotti's relation. A single permittivity is a mean over directions, and the single index and the reflectance follow from the mean electronic permittivity. The principal indices are listed lowest first, and the birefringence is their spread.", "Tensors have x along a and y in the plane of a and b, and a Born tensor is that of the atom at its site's listed position, with a row for each direction of the field.", "The listed frequencies are harmonic, at Γ and transverse, with each degenerate set given once. Stability away from Γ wasn't calculated.", "The values leave out spin–orbit coupling.", "The remaining notes are on the crystal's structure and ground state.", "r²SCAN+U can choose the wrong magnetic order, or give one to a crystal that really has none."], "caution": "Some of these results are doubtful; see the notes after them.", "values": {"static_permittivity": 24.4, "electronic_permittivity": 9.11, "ionic_permittivity": 15.3, "refractive_index": 3.02, "principal_refractive_indices": [2.444, 3.267, 3.267], "birefringence": 0.823, "reflectance_below_the_gap": 0.252, "electronic_polarisability_Å3_per_formula_unit": 16.3, "static_permittivity_tensor": [[27.9, 0, 0], [0, 27.9, 0], [0, 0, 17.6]], "electronic_permittivity_tensor": [[10.7, 0, 0], [0, 10.7, 0], [0, 0, 5.97]], "born_charges_e": [{"site": "Zn", "mean": 2.91, "tensor": [[2.54, -0.63, 0], [0.63, 2.54, 0], [0, 0, 3.65]]}, {"site": "Mn", "mean": 4.84, "tensor": [[6.97, 0, 0], [0, 6.97, 0], [0, 0, 0.59]]}, {"site": "Ir", "mean": 6.92, "tensor": [[8.03, 0, 0], [0, 8.03, 0], [0, 0, 4.7]]}, {"site": "O", "mean": -2.45, "tensor": [[-3.42, -1.15, 0.46], [-1.8, -2.43, -0.29], [0.87, -0.29, -1.49]]}], "infrared_active_frequencies_cm-1": [139, 139, 166, 178, 255, 296, 325, 348, 469, 504, 538, 604, 608, 650], "permittivity_that_each_adds": [3.22, 0.45, 1.09, 0.11, 0.1, 0.03, 1.41, 1.43, 6.76, 0.0, 0.08, 0.02, 0.52, 0.12], "other_optical_frequencies_cm-1": [76, 121, 179, 202, 291, 320, 332, 366, 373, 403, 487, 494, 519, 586, 616, 618, 626, 695, 698, 712], "highest_polar_longitudinal_frequency_cm-1": 706}, "structure": {"cell": {"a": 4.955, "c": 8.821}, "sites": [["Zn", "2b", 0, 0, 0], ["Mn", "2c", "1/3", "2/3", 0.25], ["Ir", "2d", "2/3", "1/3", 0.25], ["O", "12i", 0.0053, 0.3554, 0.1331]], "relaxed_in": "r²SCAN+U (U = 1.7 eV on Mn)", "starting_structure": "a calculated one from the Alexandria database"}, "ground_state": {"method": "r²SCAN+U", "program": "dft", "energy_above_hull_meV_per_atom": 63, "magnetic_order": "antiferromagnetic", "kind_of_order_is_decided_in_this_method": false}, "notes_on_the_results": {"notes": ["Of the 15.3 that the ions add to the mean permittivity, 6.76 comes from the vibration at 469 cm⁻¹ (kinetic energy 84% O and 13% Mn), 3.22 from that at 139 cm⁻¹ (73% Zn and 17% O) and 1.43 from that at 348 cm⁻¹ (48% Mn and 48% O). The polar vibrations' mean frequency, weighted by what each adds and taken over inverse squares, is 229 cm⁻¹.", "The lowest optical vibration's kinetic energy is 59% Ir, 24% O and 17% Mn, and the highest one's 100% O.", "Where the gap without exact exchange is narrow or closed, as it is here, HSE06's electronic permittivity can be far off.", "Whether it has a gap depends on its magnetic state, since it is a metal in at least one other that was tried.", "The structure's symmetry forbids piezoelectricity.", "For comparison, the crystal was relaxed again and calculated wholly in PBEsol, with a U of 2.5 eV on Ir and 3.9 eV on Mn. Its volume there is 0.6% smaller. Its gap on the k-mesh is then 0.33 eV. That gives a mean electronic permittivity of 19.10 and a static one of 32.0, with the lowest vibration at 76 cm⁻¹. That relaxation, and any run in PBEsol with phonons or Berry phases, count in this record's times, but not in its values.", "The remaining notes are on the crystal's structure and ground state.", "The magnetic order is undecided, since the states that were compared may fill their orbitals differently.", "The crystal has moments on Ir, which has no U, and in our tests on such compounds the gap in r²SCAN+U was typically a third of HSE06's.", "The ground state leaves out spin–orbit coupling, which is strong on Ir, and can change or remove the moments, and with them the order and any gap.", "A further run with spin–orbit coupling ended with markedly other moments than the ground state's, which may or may not be the coupling's doing."]}, "run_times": {"this_property": ["r²SCAN+U finite-difference Γ-point phonons with their ground state (36 atoms, 108 k-points, spin-polarised): 51 min on 16 vCPUs (Intel Xeon).", "r²SCAN+U single point with Berry-phase polarisation, 28 runs (36 atoms, 200 k-points, spin-polarised): 75 s to 5.5 min each on 16 vCPUs, summing to 1.7 h.", "HSE06 single point (36 atoms, 24 k-points, spin-polarised): 64 s on 16 vCPUs (Intel Xeon).", "HSE06 DFPT permittivity and Born charges with their ground state (36 atoms, 24 k-points, further k-points of its own for the field's response, spin-polarised): 31 min on 32 vCPUs (Intel Xeon).", "PBEsol+U single point, 6 runs (36 atoms, 24 k-points, spin-polarised): 37 to 69 s each on 4 vCPUs (Intel Xeon), summing to 5.7 min.", "PBEsol+U single point, 2 runs (36 atoms, spin-polarised): 27 s (108 k-points) and 39 s (128 k-points) on 16 vCPUs (Intel Xeon).", "PBEsol+U search for the lowest filling of the orbitals (36 atoms, 12 k-points, spin-polarised, light settings): 34 s on 4 vCPUs (Intel Xeon).", "PBEsol+U relaxation (36 atoms, 54 k-points, spin-polarised, 6 steps): 37 s on 16 vCPUs (Intel Xeon).", "PBEsol+U single point with band energies, 3 runs (36 atoms, 108 k-points, spin-polarised): from 33 s (bands at 20 k-points) to 3.4 min (bands at 131 k-points) on 16 vCPUs (Intel Xeon), summing to 5.1 min.", "PBEsol+U DFPT Γ-point phonons, permittivity and Born charges with their ground state (36 atoms, 108 k-points, further k-points of its own for the field's response, spin-polarised): 24 min on 16 vCPUs (Intel Xeon).", "Together these used 66 vCPU-hours."]}}